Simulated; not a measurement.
{"formula": "BaAgZr2F11", "space_group": "I4_1/a", "property": "band gap", "method": {"name": "HSE06, without phonons or spin–orbit coupling, but for the values that name the coupling", "program": "dft"}, "structure": {"origin_choice": 2, "cell": {"a": 8.228, "c": 24.222}, "sites": [["Ag", "8e", 0, 0.25, 0.0042], ["Ba", "8e", 0, 0.25, 0.5373], ["Zr", "16f", 0.1407, 0.0351, 0.8739], ["F", "8e", 0, 0.25, 0.372], ["F", "16f", 0.0695, 0.0436, 0.0764], ["F", "16f", 0.0714, 0.036, 0.1738], ["F", "16f", 0.1077, 0.4327, 0.4516], ["F", "16f", 0.123, 0.4452, 0.2999], ["F", "16f", 0.1148, 0.4418, 0.6282]], "relaxed_in": "r²SCAN", "starting_structure": "a guess, made by putting other elements into another crystal's structure, and relaxing or resizing it with learned potentials"}, "values": {"band_gap_eV": 5.69, "gap_type": "direct", "valence_top_at": "Γ", "conduction_bottom_at": "Γ", "least_direct_gap_eV": 5.69, "band_gap_with_spin_orbit_eV": 5.61}, "ground_state": {"method": "r²SCAN", "program": "dft", "energy_above_hull_meV_per_atom": 0, "band_gap_eV": 4.09, "magnetic_order": "none"}, "notes_on_the_results": {"notes": ["The gap with spin–orbit coupling is HSE06's, less the 0.08 eV that the coupling takes from the gap in r²SCAN on this structure."], "on_the_method": {"known_error": "In our tests on ten ionic halides to which it gave 4 to 6 eV, HSE06 was 1.1 to 2.6 eV narrower than the measured band gap."}}, "run_times": {"this_property": ["HSE06 single point with band energies (60 atoms, 9 k-points, bands at 4 k-points): 42 s on 32 vCPUs (Intel Xeon).", "r²SCAN+SOC single point with band energies (60 atoms, 16 k-points, with a search for the band edges over many further k-points): 2.0 min on 16 vCPUs (Intel Xeon).", "Together these used 54 vCPU-minutes.", "Of these, the runs added for a study of the band edges with spin–orbit coupling (methods run: r²SCAN+SOC) used 32 vCPU-minutes.", "A calculation may also rest on runs that weren't added for it."]}}